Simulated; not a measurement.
{"property": "capture of carriers at a defect's level", "host": "α-quartz SiO₂", "formula": "SiO2", "space_group": "P3_221", "defect": "C on a site of Si next to Mg on a site of Si", "symbol": "C_Si–Mg_Si", "level": "(-1/-2)", "series": ["Capture at the levels of C_Si–Mg_Si in α-quartz SiO₂", "Capture at the (-1/-2) level of C_Si in α-quartz SiO₂, alone and with a neighbouring defect", "Capture at the (-1/-2) level of Mg_Si in α-quartz SiO₂, alone and with a neighbouring defect"], "method": "Every value is calculated by DFT, and not measured, in our plane-wave PAW DFT code. Each is under its method's name: the screened hybrid HSE06; DD-r²SCAN, which is r²SCAN with a share of 1/ε∞ = 0.417 of unscreened exact exchange; the middle-range hybrid HISS; or plain r²SCAN, whose gap is too narrow. The cell has 144 sites, on r²SCAN's lattice, with one mean-value k-point and smooth cutoffs centred on 510 eV (HSE06 and HISS) and 540 eV (DD-r²SCAN and r²SCAN). Each charge's start came from a search of many sites, shapes and spins in r²SCAN and HSE06, on an earlier build. HSE06 relaxed those starts. To find two states that a downhill path joins, one charge's structure is then given the other charge and relaxed. Each method relaxed both states at those spins, and followed each along the line through the minima, with closed shells kept unpolarised. Lower electronic states were searched for at both minima's structures, and not at the other points. The points take a looser SCF tolerance than the default, which moved a test's energy by under 0.2 meV. Where the carrier leaves its orbital on the defect, the difference of the two curves is extended as a straight line. Levels have Kumagai and Oba's correction (Phys. Rev. B 89, 195205), and count from that method's own band edges. The ions beyond the cell are added, as a second vibration that a point charge displaces, to the relaxation energies, Huang–Rhys factors, light, barriers and cross-sections. Cross-sections follow Alkauskas, Yan and Van de Walle (Phys. Rev. B 90, 075202), on each method's anharmonic curves. All take HSE06's electron–phonon coupling with the bands within 26 meV of the edge, uncorrected for the cell's charge, and a point charge's Sommerfeld factor at HSE06's harmonic mean mass. That analysis is by our own code. There is no spin–orbit coupling, dispersion term, vibrational entropy or narrowing of the gap by vibrations.", "lab_check": {"result": "This kind missed most of the marks that were set before it was compared with measurements. Only its levels passed. The figures are HSE06's, mostly for Si, Ge and GaN, and no gate oxide or silicon nitride was checked.", "levels": "Passed in HSE06 and DD-r²SCAN, and missed in the other two. 55 of 57 were found, and missed by 0.13 eV on average (10% of the gap), and by up to 0.67. DD-r²SCAN's missed by 0.13, HISS's by 0.18 and r²SCAN's by 0.28. Differences within a host missed by 0.14 eV, which is 90% of their mean size, though those over 0.2 eV had the right sign in 93% of pairs. The only three in oxides (Ga₂O₃ and ZnO) were all about 0.4 eV too shallow (34 to 71% of their depth). HSE06's gaps of GaN and AlN are 8% too narrow, and the other hybrids' 5 to 16% too wide. Oxides' gaps may be further off.", "relaxation_energies": "Missed. 20 were too large by 0.17 eV on average (53% of the measured mean), as an offset and not a factor, and the other hybrids' were larger still. In GaN about 0.07 eV of that comes from how the measured ones are defined. Changes within a host were good to 28%, and those over 0.1 eV had the right sign in 96% of pairs. Ten phonon energies were 37% too low, largely as they leave out the ions beyond the cell.", "light": "Missed. All 16 energies were too low, by 0.45 eV on average (17%; DD-r²SCAN's missed by 12% and HISS's by 11%) and by up to 1.3 in ZnO, though changes over 0.2 eV within a host all had the right sign. Ten widths in GaN were within 11% on average, but their order was unreliable.", "cross_sections": "Missed badly. 30 of 44 got a value. The 16 that release under three times their relaxation energy were off by a median factor of 10, and by up to 10⁵. The other 14 were off by a median factor of about 6,000, and by up to 10¹⁰ or more, nearly all too low, as were all 7 at attractive centres.", "barriers": "Missed. The cross-sections' own had a value for only 11, which missed by 0.02 eV on average, or as much as their size. Of the 16 classical barriers on the curves, 8 were under 0.1 eV, and the rest were 0.12 to 2.3 eV. So a high barrier or a small cross-section here doesn't show that the real capture is slow."}, "known_error": "A random sample, of 69 levels of 25 defects, was repeated in HSE06 in a cell about twice as large, at one k-point. In gaps over 2 eV the levels moved by 0.3% of the gap on average, the relaxation energies by 1.5% of their mean and the barriers by 5% of theirs. In narrower gaps those were 1.3%, 7% and 27%, the last mostly in a few cases. Cross-sections typically moved under twofold, but at worst by over 10⁵ (in Ge). By the later, fuller set of those repeats, about one in nine distances between the minima, and one in seven Huang–Rhys factors, moved by 10% or more. Searching 26 crossings in all coordinates changed their barriers by about 20% of their mean, and lowered 5 by over 0.1 eV. In a small cell, VASP's HSE06 repeated 172 sums of the two relaxation energies to 0.3% of their mean in the wider gaps, and to 0.5% in the narrower. In one more it ended in another electronic state, and was 55% higher. A barrier that rests on an extended curve is rough. Searching 61 defects again, with three times the random moves, found a lower state at 7 of their 183 stable charges (4%).", "definitions": "Q is the mass-weighted distance along the straight line from the higher charge's minimum (x = 0) to the lower's (x = 1). A charge's relaxation energy is its energy at the other's structure above its own minimum. Its phonon energy is from the cell's curvature along Q about that minimum, and its Huang–Rhys factor counts the phonons in its relaxation. A barrier on the curves is the least classical energy at which the two states meet, with the carrier at its band's edge. Tunnelling or a crossing off the line can make a real activation energy far lower, and a repulsive centre's field adds to it. Marcus's is (released − λ)²/4λ, for the mean relaxation energy λ, where the two are within twofold. A capture is inverted if it releases more than the final charge's relaxation energy. Light's energies are vertical ones, between the level and that band's edge. They're given where they lie in the gap and both charges keep the carrier on the defect, and don't show that it glows. A width is at half height, for a Gaussian. It takes one vibration along the line for all those in the cell, and so is narrower than they would give wherever soft and stiff ones both take part. A cross-section is for direct capture by many phonons alone, into one final structure, and is the coefficient over √(3kT/m), with the density-of-states mass. It leaves out capture through excited or hydrogen-like states, other vibrations, Auger capture and light, so a real one can be far larger. The carrier is taken to be in its band, though many oxides trap holes by themselves. A host's atom between the sites, with an empty site beside it, has sometimes just swung aside by about 1 Å, with its bonds whole. A small v is a vacancy.", "notes_with_values_in_HSE06_unless_they_name_another_method": ["Some of these results are doubtful; see the notes after them."], "band_gap_eV": {"HSE06": 7.82, "DD-r²SCAN": 10.58, "HISS": 8.97, "r²SCAN": 6.61}, "level_above_valence_band_eV": {"HSE06": 3.35, "DD-r²SCAN": 5.31, "HISS": 4.05, "r²SCAN": 2.54}, "distance_between_the_minima_u½Å": {"HSE06": 6.27, "DD-r²SCAN": 6.52, "HISS": 6.35, "r²SCAN": 6.27}, "longest_move_of_an_atom_Å": {"HSE06": 0.7, "DD-r²SCAN": 0.72, "HISS": 0.71, "r²SCAN": 0.7}, "part_of_each_relaxation_energy_from_ions_beyond_the_cell_eV": 0.33, "states": [{"charge": -1, "net_spin_μB": 1, "structure_in_HSE06": "One Mg lies on a 4-fold site of Si, with 4 O at 1.87 to 2.01 Å. One C lies 0.81 Å from a 4-fold site of Si, with 3 O at 1.21 to 1.32 Å. Those two atoms are 3.11 Å apart.", "relaxation_energy_eV": {"HSE06": 1.17, "DD-r²SCAN": 2.02, "HISS": 1.66, "r²SCAN": 0.74}, "phonon_energy_meV": {"HSE06": 28, "DD-r²SCAN": 28, "HISS": 28, "r²SCAN": 27}, "Huang_Rhys_factor": {"HSE06": 33.0, "DD-r²SCAN": 63.0, "HISS": 50.0, "r²SCAN": 18.0}}, {"charge": -2, "net_spin_μB": 0, "structure_in_HSE06": "One Mg lies on a 4-fold site of Si, with 4 O at 1.88 to 1.93 Å. One C lies on a 4-fold site of Si, with 4 O at 1.27 to 1.44 Å. Those two atoms are 3.01 Å apart.", "relaxation_energy_eV": {"HSE06": 2.06, "DD-r²SCAN": 2.14, "HISS": 2.2, "r²SCAN": 1.88}, "phonon_energy_meV": {"HSE06": 59, "DD-r²SCAN": 62, "HISS": 63, "r²SCAN": 55}, "Huang_Rhys_factor": {"HSE06": 32.0, "DD-r²SCAN": 32.0, "HISS": 32.0, "r²SCAN": 31.0}}], "electron_capture": {"reaction": "C_Si–Mg_Si(-1) + e⁻ → C_Si–Mg_Si(-2)", "centre": "repulsive", "energy_released_eV": {"HSE06": 4.47, "DD-r²SCAN": 5.27, "HISS": 4.92, "r²SCAN": 4.07}, "barrier_on_the_curves_eV": {"HSE06": "over 2.5", "DD-r²SCAN": "not found, as the level stops moving", "HISS": "not found, as the level stops moving"}, "Marcus's_barrier_eV": {"HSE06": 1.26, "DD-r²SCAN": 1.23, "HISS": 1.16}, "emitted_light_eV": {"HSE06": 2.41, "DD-r²SCAN": 3.13, "HISS": 2.72, "r²SCAN": 2.19}, "its_width_at_0_K_eV": {"HSE06": 0.52, "DD-r²SCAN": 0.52, "HISS": 0.53, "r²SCAN": 0.52}, "absorbed_light_that_frees_the_carrier_eV": {"HSE06": 5.64, "DD-r²SCAN": 7.29, "HISS": 6.58, "r²SCAN": 4.81}, "doubts_on_the_cross_section": "The coupling along the line is very weak, as it is where symmetry forbids it, so other vibrations, or a band just past the edge, may carry the capture. A point charge overstates the repulsion of so heavy or weakly screened a carrier.", "direct_multiphonon_cross_section_at_300_K_cm²": {"HSE06": "under 1e-24", "r²SCAN": "under 1e-24"}, "in_HSE06": {"coupling_eV_per_u½Å": 0.0029, "coupling_taken_at": "C_Si–Mg_Si(-1)", "Sommerfeld_factor_at_300_K": 3.5e-05}}, "hole_capture": {"reaction": "C_Si–Mg_Si(-2) + h⁺ → C_Si–Mg_Si(-1)", "centre": "attractive", "energy_released_eV": {"HSE06": 3.35, "DD-r²SCAN": 5.31, "HISS": 4.05, "r²SCAN": 2.54}, "barrier_rests_on_an_extended_curve_in": "HSE06, HISS and r²SCAN", "barrier_on_the_curves_eV": {"HSE06": "0.3 to 0.9, by where the extension begins", "DD-r²SCAN": "not found, as the level stops moving", "HISS": "0.4 to 0.7, by where the extension begins", "r²SCAN": "0.3 to 1.2, by where the extension begins"}, "Marcus's_barrier_eV": {"HSE06": 0.47, "DD-r²SCAN": 1.26, "HISS": 0.58}, "emitted_light_eV": {"HSE06": 2.18, "DD-r²SCAN": 3.29, "HISS": 2.39, "r²SCAN": 1.79}, "absorbed_light_that_frees_the_carrier_eV": {"HSE06": 5.41, "DD-r²SCAN": 7.45, "HISS": 6.25, "r²SCAN": 4.42}, "no_cross_section": "The curves give none."}, "agreement_between_methods": {"the_level_lies": {"in the gap's lower half": "HSE06, HISS and r²SCAN", "in the gap's upper half": "DD-r²SCAN"}, "the_electron's_capture_is": {"inverted": "HSE06, DD-r²SCAN, HISS and r²SCAN"}, "the_hole's_capture_is": {"inverted": "HSE06, DD-r²SCAN, HISS and r²SCAN"}, "range_of_λ_among_the_hybrids_as_percent_of_its_mean": 25}, "atoms_in_HSE06": {"orbital_that_takes_the_carrier": "By Löwdin's projections at x = 0.5 and one k-point, which can make like atoms differ, it has 82% on O7 (mostly p), and 1% on the half of the atoms that is furthest from the defect.", "bonds_and_near_distances_that_change_most_Å_from_-1_to_-2": ["O7–C1 2.560 → 1.432", "O2–C1 1.311 → 1.437", "O3–C1 1.316 → 1.432", "O1–Mg1 2.012 → 1.925", "O1–C1 1.209 → 1.270", "Si1–O2 1.661 → 1.603"], "columns": "atom | place at x = 0, in Å from the defect's middle | move to x = 1, in Å | moments at x = 0 and 1, in μB | Bader charges likewise", "nearest_atoms": ["Mg1 | -1.36 0.13 0.74 | 0.07 0.01 -0.06 | 0.00 0.00 | 1.76 1.76", "C1 | 1.36 -0.13 -0.74 | -0.21 0.60 -0.29 | 0.00 0.00 | 2.44 2.28", "O1 | 0.56 -0.03 0.15 | -0.05 0.10 -0.17 | 0.01 0.00 | -1.32 -1.40", "O2 | 1.08 -0.70 -1.89 | 0.01 0.27 -0.26 | 0.00 0.00 | -1.42 -1.42", "O3 | 2.60 0.30 -0.61 | -0.06 0.36 -0.10 | 0.00 0.00 | -1.42 -1.41", "O4 | -1.38 1.34 2.16 | 0.01 -0.04 0.00 | 0.00 0.00 | -1.66 -1.66", "O5 | -1.98 -1.52 1.38 | -0.02 0.02 -0.04 | 0.00 0.00 | -1.66 -1.66", "O6 | -2.36 0.79 -0.71 | -0.07 0.01 0.04 | 0.01 0.00 | -1.65 -1.65", "O7 | 0.51 2.06 -1.75 | 0.23 -0.33 0.18 | 0.87 0.00 | -0.87 -1.42", "Si1 | 2.03 -1.75 -2.75 | -0.05 0.13 0.01 | 0.00 0.00 | 3.35 3.34", "Si2 | -0.57 2.60 -2.89 | 0.32 -0.24 0.20 | 0.04 0.00 | 3.33 3.35"]}, "curves_in_HSE06": {"columns": "x | Q in u½Å | the cell's energy in eV above its own minimum, of C_Si–Mg_Si(-1) | of C_Si–Mg_Si(-2). Brackets mark a point that the curve leaves out, as one charge's electrons are changing their state there or before it, and a dash one that wasn't obtained.", "points": ["-0.80 | -5.04 | 2.599 | 5.446", "-0.59 | -3.72 | 1.404 | 4.026", "-0.20 | -1.25 | 0.152 | 2.242", "0.00 | 0.00 | 0.000 | 1.726", "0.17 | 1.05 | 0.100 | 1.424", "0.33 | 2.09 | 0.382 | 1.172", "0.50 | 3.14 | 0.800 | 0.906", "0.67 | 4.18 | (1.189) | 0.584", "0.83 | 5.23 | (1.099) | 0.222", "1.00 | 6.27 | (0.837) | 0.000", "1.15 | 7.21 | (1.203) | 0.439", "1.17 | 7.35 | (1.360) | 0.608", "1.24 | 7.77 | (2.157) | 1.450", "1.30 | 8.13 | (3.341) | 2.679"]}, "host_crystal": {"primitive_cell_Å": ["4.9192 0.0000 0.0000", "-2.4596 4.2602 0.0000", "0.0000 0.0000 5.4160"], "supercell_matrix": [[-2, 1, 0], [-2, -3, 0], [2, 1, 2]], "nearest_image_Å": 13, "means_over_directions_in_r²SCAN": {"optical_permittivity": 2.4, "static_permittivity": 4.5, "mean_longitudinal_optical_phonon_meV": 124}, "masses_of_one_band_and_valley_in_HSE06": {"electron": {"density_of_states": 0.49, "harmonic_mean": 0.49}, "hole": {"density_of_states": 4.2, "harmonic_mean": 3.0}}}, "notes_on_the_results": {"notes_with_values_in_HSE06_unless_they_name_another_method": ["This C_Si–Mg_Si(-2) lies 0.05 eV above the lowest that was found at that charge. The level between the two charges' lowest states is at 3.30 eV from the valence band's edge.", "In HSE06, DD-r²SCAN, HISS and r²SCAN the carrier changes its orbital on the defect between the minima. The curves keep to one orbital, so barriers beyond that change are less sure.", "In HSE06, DD-r²SCAN, HISS and r²SCAN an atom moves by over 0.6 Å, so one straight vibration describes the change only roughly.", "In DD-r²SCAN and HISS the level stops moving along the line before it reaches the conduction band. An excited state, which an extended curve may follow, or other motions could still take it there, so this doesn't show that electrons are captured slowly.", "In DD-r²SCAN the level stops moving along the line before it reaches the valence band. An excited state, which an extended curve may follow, or other motions could still take it there, so this doesn't show that holes are captured slowly.", "In r²SCAN the range of the hole's barrier includes an extension from a point at which two orbitals seem to mix, which tends to be too high.", "A level that involves a strongly relaxed state can depend on the cell. "]}, "run_times": ["HSE06 relaxation and search for lower electronic states in our DFT code, 3 runs (144 atoms): 21 to 33 s each on one H100.", "HSE06 in our DFT code: both charges' relaxations, the points of both curves, and the searches for lower electronic states (144 atoms): 242 s on one H100.", "HSE06 relaxation of the perfect supercell, and band edges in the primitive cell, in our DFT code (144 atoms): 15 s on one H200.", "HSE06 electron–phonon couplings with the band edges in our DFT code (144 atoms): 93 s on one H100.", "DD-r²SCAN in our DFT code: both charges' relaxations, the points of both curves, and the searches for lower electronic states (144 atoms): 371 s on one H100.", "DD-r²SCAN relaxation of the perfect supercell, and band edges in the primitive cell, in our DFT code (144 atoms): 14 s on one H200.", "HISS in our DFT code: both charges' relaxations, the points of both curves, and the searches for lower electronic states (144 atoms): 242 s on one H100.", "HISS relaxation of the perfect supercell, and band edges in the primitive cell, in our DFT code (144 atoms): 24 s on one H200.", "r²SCAN in our DFT code: both charges' relaxations, the points of both curves, and the searches for lower electronic states (144 atoms): 644 s on 32 vCPUs (AMD EPYC 9755).", "r²SCAN relaxation of the perfect supercell, and band edges in the primitive cell, in our DFT code (144 atoms): 10 s on 32 vCPUs (AMD EPYC)."]}